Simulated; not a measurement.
{"formula": "MgZnIn14", "space_group": "P4/mmm", "property": "orbital make-up of the electronic states", "method": {"name": "r²SCAN, with Löwdin's projections of the states", "program": "our DFT code", "known_error": "In our tests on 61 crystals, our DFT code and VASP agreed within 0.05 eV on a centre and 1 point on a share nine times in ten, but another choice of orbitals often changes a share by 10 to 60% of itself, and typically moves a centre by 0.1 eV, or by 0.3 for an early metal's d and 0.7 for a metal's p."}, "notes": ["Our DFT code projects the states on free atoms' orbitals, made orthogonal by Löwdin's method, and our own script averages over energy, so counts and shares are approximate.", "A shell's centre is the mean energy of the middle 80% of its filled states, over all its element's atoms, and its marks are the means around their 10% and 90% points. Its count includes its share of the bonds, so a formally empty shell has one too.", "In our tests against measurement (in arXiv:1505.05245 and arXiv:2007.11150), r²SCAN put the d states of Zn and Cd 1.6 to 3.2 eV too high.", "Energies are from the Fermi level, and states are counted down to −17 eV. A shell may have gaps between its marks, so its centre is a mean and needn't be a level. Weight in a distant band can pull a mark far out, and the centre too.", "Densities of states are of both spins, and are converged to about 5%, except beside narrow peaks and in dips. Those at the Fermi level are averaged over about 0.1 eV, so beside a steep edge they take in its tail.", "The rest of the states lies in shells that aren't named, such as most elements' outer s, or in no orbital, as between the atoms. Most metals' empty p shells aren't projected on, so their neighbours' counts and shares take in part of that weight.", "These states are calculated without spin–orbit coupling, which would split In 5p."], "structure": {"cell": {"a": 6.551, "c": 9.352}, "sites": [["Mg", "1a", 0, 0, 0], ["Zn", "1c", 0.5, 0.5, 0], ["In", "1b", 0, 0, 0.5], ["In", "1d", 0.5, 0.5, 0.5], ["In", "2e", 0, 0.5, 0.5], ["In", "2f", 0, 0.5, 0], ["In", "8r", 0.2531, 0.2531, 0.239]], "relaxed_in": "r²SCAN", "starting_structure": "a calculated one from the Alexandria database"}, "values": {"filled_shells": {"Zn 3d": {"electrons_per_atom": 10.0, "centre_eV": -7.49, "lower_mark_eV": -7.6, "upper_mark_eV": -7.3}, "In 5s": {"electrons_per_atom": 1.3, "centre_eV": -4.65, "lower_mark_eV": -8.6, "upper_mark_eV": -1.0}, "In 5p": {"electrons_per_atom": 1.8, "centre_eV": -3.64, "lower_mark_eV": -7.9, "upper_mark_eV": -0.6}}, "states_at_the_fermi_level_per_eV_per_atom": 0.36, "mean_states_per_eV_per_atom_in_ranges_from_the_fermi_level": {"−1.5 to 0 eV": 0.41, "−0.3 to 0 eV": 0.35, "0 to 0.3 eV": 0.44, "0 to 1.5 eV": 0.45}, "shares_at_the_fermi_level_percent": {"In 5p": 62, "In 5s": 29, "the rest": 9}, "states_at_the_fermi_level_per_eV_per_atom_of_its_element": {"Zn 3d": 0.006, "In 5s": 0.12, "In 5p": 0.26}}, "ground_state": {"method": "r²SCAN", "program": "our DFT code", "energy_above_hull_meV_per_atom": 51, "magnetic_order": "none"}, "notes_on_the_results": {"notes": ["Within 1.5 eV of the Fermi level the density of states, per eV and atom and averaged over about 0.1 eV, is highest (0.49) at +1.20 eV. Within 1.5 eV of the Fermi level it is lowest (0.35) at −0.10 eV.", "The remaining notes are on the crystal's structure and ground state.", "The crystal's relaxation began in space group Cmmm with 16 atoms in the primitive cell, and ended within 0.03 Å of the higher symmetry of space group P4/mmm."]}, "run_times": {"this_property": ["Our DFT code, r²SCAN single point with density of states (16 atoms, 144 k-points, 700-point k-mesh for the density of states): 30 s on 16 vCPUs (AMD EPYC)."]}}